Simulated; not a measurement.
{"material": "ScSn2", "space_group": "I4_1/amd (141)", "method": "Plane-wave PAW DFT in our DFT code, on a perfect, fully ordered crystal, which may really be disordered, or stable only at another pressure or temperature. The main method, r²SCAN, relaxed it at 0 K within its space group, and searched its primitive cell for a lower electronic or magnetic state. Its Fermi surface is in r²SCAN, PBEsol, LAK (the meta-GGA of Lebeda, Aschebrock and Kümmel), HSE06 and r²SCAN with spin–orbit coupling, all from that structure and any moments, with no further search. Spin–orbit coupling is left out unless it's named. The interpolated bands were cut into sheets at a row of energies, for a thermal mean at 295 K, and Chambers's formula was summed over the electrons' semiclassical orbits on them, without magnetic breakdown. Except in any section on phonons, the scattering isn't calculated. Every state is assumed to have either the same mean free path λ or the same relaxation time, whose size then cancels from the weak-field Hall coefficient. In r²SCAN, PBEsol, LAK, HSE06 and r²SCAN with spin–orbit coupling the sheets are the program's coarser ones, since the run with the usual ones failed. The Hall tensors for assumed scattering in r²SCAN, PBEsol, LAK, HSE06 and r²SCAN with spin–orbit coupling, at 295 K, and any bands' parts of them, come instead from further runs, in which our own code summed the weak-field limit of Chambers's formula over the sheets' triangles, with no orbits. Those sheets were cut at the usual accuracy, though in LAK and HSE06 without the program's optional refinement.", "definitions": "The Hall tensor R is that of E = (R B) × J, and is negative for electrons. Its mean is a third of its trace. The Hall density is 1/|eR|, from that mean, and counts the carriers only for a single round pocket. ρλ is the resistivity times an equal path, and its mean is that of the mean conductivity. The Hall mobility is the size of the mean R over the mean resistivity, so in an anisotropic metal it mixes directions. It's left out where the anisotropy is extreme, or puts it above the mobility for every choice of axes. The ballistic conductance is per area of the named plane. x lies along a, y in the plane of a and b, and z at right angles to both.", "tests": "Our tests, as shares of a Hall tensor's largest component (or of 0.5e-10 m³/C, if that is more), for assumed scattering: in the main method, finer meshes and sheets moved about 4,000 metals' tensors at 0 K by a median 0.3%, about one in 100 by over 10%, and the worst by 56%. Our own sum over the triangles stands in for the orbits where the usual sheets failed, where ρλ differs over tenfold between directions, or where the tensors at 0 and 295 K lie very far apart. In PBEsol, VASP with BoltzTraP2 repeated 131 cells of up to 8 atoms within a median 2.5% for equal paths and 5% for equal times, though a tenth were over about 20% off, and the worst 73%. The finer settings moved the mean transverse magnetoresistance at 100 T nm by a median 0.3% of itself and up to 20%, where it's over 0.001%. HSE06's k-mesh is twice as coarse as the others', and neither it nor the phonons' meshes were tested.", "lab_check": "Our Hall coefficients missed their lab check, which was fixed beforehand for equal paths. In 15 nonmagnetic compounds at room temperature, two of them silicides and none an aluminide, the main method's differed from the measured ones by a median 59%, with one sign wrong, and 5 of 14 elements' signs were wrong too. For equal times the compounds' differed by 57%, with no sign wrong. With the phonons' own scattering they differed by 39%, with no sign wrong, in the 14 that gave a value. Most of the measurements are of films or were read off figures, and three doubtful ones were left out. Other studies of three of our worst misses, which we looked for only afterwards, differ from those used by up to tenfold and lie nearer to ours, so these figures may overstate our errors up to twofold.", "doubts": ["Some of these results are doubtful; see the notes after them."], "with_the_phonons'_scattering": "Its phonons weren't calculated, so its stability is unchecked too.", "Hall_coefficient_at_295_K_for_assumed_scattering_1e-10_m3_C": {"r²SCAN": {"equal_mean_free_paths": {"field along a": -2.15, "field along c": -0.619, "mean": -1.64}, "equal_relaxation_times": {"field along a": -2.75, "field along c": -0.7, "mean": -2.07}}, "PBEsol": {"equal_mean_free_paths": {"field along a": -1.99, "field along c": -0.826, "mean": -1.6}, "equal_relaxation_times": {"field along a": -2.35, "field along c": -0.908, "mean": -1.87}}, "LAK": {"equal_mean_free_paths": {"field along a": -1.59, "field along c": -0.618, "mean": -1.27}, "equal_relaxation_times": {"field along a": -1.83, "field along c": -0.649, "mean": -1.44}}, "HSE06": {"equal_mean_free_paths": {"field along a": -2.3, "field along c": -0.938, "mean": -1.85}, "equal_relaxation_times": {"field along a": -3.06, "field along c": -0.834, "mean": -2.32}}, "r²SCAN with spin–orbit coupling": {"equal_mean_free_paths": {"field along a": -1.62, "field along c": -0.54, "mean": -1.26}, "equal_relaxation_times": {"field along a": -2.38, "field along c": -0.488, "mean": -1.75}}}, "its_mean_for_equal_paths": {"sign": "All 5 methods with a value have it negative, though they share that assumption.", "range_across_methods_1e-10_m3_C": 0.59, "as_percent_of_their_mean_size": 39.0}, "from_that_mean": {"r²SCAN": {"sign": "as of electrons", "Hall_density_1e22_per_cm3": 3.81, "Hall_density_per_atom": 0.898, "Hall_mobility_for_each_nm_of_path_cm2_V_s": 0.981}, "PBEsol": {"sign": "as of electrons", "Hall_density_1e22_per_cm3": 3.9, "Hall_density_per_atom": 0.92, "Hall_mobility_for_each_nm_of_path_cm2_V_s": 0.961}, "LAK": {"sign": "as of electrons", "Hall_density_1e22_per_cm3": 4.92, "Hall_density_per_atom": 1.16, "Hall_mobility_for_each_nm_of_path_cm2_V_s": 0.741}, "HSE06": {"sign": "as of electrons", "Hall_density_1e22_per_cm3": 3.38, "Hall_density_per_atom": 0.795, "Hall_mobility_for_each_nm_of_path_cm2_V_s": 1.13}, "r²SCAN with spin–orbit coupling": {"sign": "as of electrons", "Hall_density_1e22_per_cm3": 4.96, "Hall_density_per_atom": 1.17, "Hall_mobility_for_each_nm_of_path_cm2_V_s": 0.734}}, "by_band_in_r²SCAN_for_equal_paths": {"about": "The bands near the Fermi level, upwards in energy, but for those with next to no part. Two that a screw axis sticks together on a face of the zone count as one.", "bands": [{"percent_of_the_conductivity": 0.1, "part_of_the_mean_Hall_coefficient_1e-10_m3_C": 0.121}, {"percent_of_the_conductivity": 2.1, "part_of_the_mean_Hall_coefficient_1e-10_m3_C": 1.6}, {"percent_of_the_conductivity": 43.5, "part_of_the_mean_Hall_coefficient_1e-10_m3_C": 0.316}, {"percent_of_the_conductivity": 23.5, "part_of_the_mean_Hall_coefficient_1e-10_m3_C": -2.79}, {"percent_of_the_conductivity": 16.6, "part_of_the_mean_Hall_coefficient_1e-10_m3_C": -0.511}, {"percent_of_the_conductivity": 14.2, "part_of_the_mean_Hall_coefficient_1e-10_m3_C": -0.375}]}, "magnetoresistance": {"about": "The rise of the resistivity in a field, in % and to no finer than 0.001, for equal paths. It depends only on the field times the path. A mean is over fields and currents along x, y and z. These values have no lab check.", "transverse_mean": {"r²SCAN": {"100 T nm": 4.4, "1000 T nm": 91.0}, "PBEsol": {"100 T nm": 4.4, "1000 T nm": 89.0}, "LAK": {"100 T nm": 4.3, "1000 T nm": 85.0}, "HSE06": {"100 T nm": 4.3, "1000 T nm": 93.0}, "r²SCAN with spin–orbit coupling": {"100 T nm": 3.7, "1000 T nm": 86.0}}, "longitudinal_mean": {"r²SCAN": {"100 T nm": 1.8, "1000 T nm": 24.0}, "PBEsol": {"100 T nm": 1.8, "1000 T nm": 24.0}, "LAK": {"100 T nm": 1.8, "1000 T nm": 24.0}, "HSE06": {"100 T nm": 1.8, "1000 T nm": 25.0}, "r²SCAN with spin–orbit coupling": {"100 T nm": 1.5, "1000 T nm": 23.0}}, "in_r²SCAN_at_100_T_nm": {"field along x": {"current along x": 1.2, "current along y": 2.0, "current along z": 8.1}, "field along y": {"current along x": 2.0, "current along y": 1.2, "current along z": 8.1}, "field along z": {"current along x": 3.1, "current along y": 3.1, "current along z": 3.0}}}, "Fermi_surface": {"r²SCAN": {"rho_lambda_1e-16_ohm_m2": {"along a": 13.3, "along c": 33.8, "mean": 16.7}, "mean_speed_1e5_m_s": 6.33, "ballistic_conductance_1e15_S_m2": {"(001)": 0.286, "(100)": 0.525, "(110)": 0.505, "(101)": 0.522, "(111)": 0.504}}, "PBEsol": {"rho_lambda_1e-16_ohm_m2": {"along a": 13.3, "along c": 33.5, "mean": 16.6}, "mean_speed_1e5_m_s": 5.93, "ballistic_conductance_1e15_S_m2": {"(001)": 0.29, "(100)": 0.524, "(110)": 0.509, "(101)": 0.522, "(111)": 0.508}}, "LAK": {"rho_lambda_1e-16_ohm_m2": {"along a": 13.7, "along c": 33.8, "mean": 17.1}, "mean_speed_1e5_m_s": 6.39, "ballistic_conductance_1e15_S_m2": {"(001)": 0.286, "(100)": 0.508, "(110)": 0.493, "(101)": 0.506, "(111)": 0.492}}, "HSE06": {"rho_lambda_1e-16_ohm_m2": {"along a": 13.1, "along c": 33.1, "mean": 16.4}, "mean_speed_1e5_m_s": 7.31, "ballistic_conductance_1e15_S_m2": {"(001)": 0.29, "(100)": 0.534, "(110)": 0.512, "(101)": 0.531, "(111)": 0.511}}, "r²SCAN with spin–orbit coupling": {"rho_lambda_1e-16_ohm_m2": {"along a": 13.5, "along c": 37.4, "mean": 17.2}, "mean_speed_1e5_m_s": 6.12, "ballistic_conductance_1e15_S_m2": {"(001)": 0.265, "(100)": 0.516, "(110)": 0.495, "(101)": 0.513, "(111)": 0.494}}}, "at_0_K": {"Hall_coefficient_1e-10_m3_C": {"r²SCAN": {"equal_mean_free_paths": {"field along a": -3.28, "field along c": -0.963, "mean": -2.51}, "equal_relaxation_times": {"field along a": -3.68, "field along c": -0.699, "mean": -2.69}}}, "largest_change_of_a_component_with_finer_meshes_and_sheets_in_r²SCAN": {"equal_mean_free_paths": {"1e-10_m3_C": 0.01, "percent_of_the_largest_component": 0.3}, "equal_relaxation_times": {"1e-10_m3_C": 0.009, "percent_of_the_largest_component": 0.2}}}, "copper_calculated_likewise": {"Hall_coefficient_at_295_K_1e-10_m3_C": {"with_the_phonons'_scattering": {"r²SCAN": -0.399, "PBEsol": -0.389, "RPBE": -0.477}, "equal_mean_free_paths": {"r²SCAN": -0.357, "PBEsol": -0.358, "LAK": -0.35, "HSE06": -0.375}, "equal_relaxation_times": {"r²SCAN": -0.452, "PBEsol": -0.453, "LAK": -0.444, "HSE06": -0.472}}, "transverse_magnetoresistance_at_100_T_nm_percent": {"r²SCAN": 0.027, "PBEsol": 0.027, "LAK": 0.027, "HSE06": 0.028}}, "structure_in_r²SCAN": {"conventional_cell": {"lengths_A": [4.2405, 4.2405, 31.4396], "angles_deg": [90.0, 90.0, 90.0]}, "primitive_vectors_A": [[-2.1202, 2.1202, 15.7198], [2.1202, -2.1202, 15.7198], [2.1202, 2.1202, -15.7198]], "fractional_sites": [["Sc", 0.1742, 0.1742, 0.0], ["Sc", 0.9242, 0.4242, 0.5], ["Sc", 0.5758, 0.0758, 0.5], ["Sc", 0.8258, 0.8258, 0.0], ["Sn", 0.75, 0.25, 0.5], ["Sn", 0.0, 0.0, 0.0], ["Sn", 0.5, 0.5, 0.0], ["Sn", 0.25, 0.75, 0.5], ["Sn", 0.3424, 0.3424, 0.0], ["Sn", 0.0924, 0.5924, 0.5], ["Sn", 0.4076, 0.9076, 0.5], ["Sn", 0.6576, 0.6576, 0.0]]}, "notes_on_the_results": {"doubts": ["In HSE06 the program warned of a possible lower state, with a gap or unpaired spins, though true metals can get that warning too. None was searched for.", "In r²SCAN its ρλ differs 2.5-fold between directions, so a polycrystal's Hall coefficient can lie far from this mean."]}, "run_times": ["relaxation of the crystal in our DFT code, with no result as it ran out of memory: 736 s on 32 vCPUs (AMD EPYC).", "r²SCAN relaxation of the crystal, with a search for lower electronic states, in our DFT code (12 atoms): 112 s on one H100.", "r²SCAN Fermi sheets at 295 K, with their orbits in a magnetic field, in our DFT code, in which at least one calculation stopped for want of memory: 234 s on 16 vCPUs (AMD EPYC 9755).", "r²SCAN Fermi sheets at 295 K, with their orbits in a magnetic field, in our DFT code (12 atoms): 102 s on 16 vCPUs (AMD EPYC).", "r²SCAN Fermi sheets at 0 K, with their orbits in a magnetic field, in our DFT code, 2 runs (12 atoms): 128 to 151 s each on 16 vCPUs (AMD EPYC 9R45, Intel Xeon).", "PBEsol Fermi sheets at 295 K, with their orbits in a magnetic field, in our DFT code, in which at least one calculation stopped for want of memory: 236 s on 16 vCPUs (AMD EPYC 9755).", "PBEsol Fermi sheets at 295 K, with their orbits in a magnetic field, in our DFT code (12 atoms): 220 s on 16 vCPUs (Intel Xeon).", "LAK Fermi sheets at 295 K, with their orbits in a magnetic field, in our DFT code, in which at least one calculation stopped for want of memory: 231 s on 16 vCPUs (Intel Xeon).", "LAK Fermi sheets at 295 K, with their orbits in a magnetic field, in our DFT code (12 atoms): 62 s on 16 vCPUs (AMD EPYC 9R45).", "HSE06 Fermi sheets at 295 K, with their orbits in a magnetic field, in our DFT code, in which at least one calculation stopped for want of memory: 321 s on 16 vCPUs (Intel Xeon).", "HSE06 Fermi sheets at 295 K, with their orbits in a magnetic field, in our DFT code (12 atoms): 286 s on 16 vCPUs (Intel Xeon).", "r²SCAN with spin–orbit coupling Fermi sheets at 295 K, with their orbits in a magnetic field, in our DFT code, in which at least one calculation stopped for want of memory: 750 s on 16 vCPUs (AMD EPYC 9755).", "r²SCAN with spin–orbit coupling Fermi sheets at 295 K, with their orbits in a magnetic field, in our DFT code (12 atoms): 153 s on 16 vCPUs (AMD EPYC 9R45).", "r²SCAN Fermi sheets at 295 K, for the sum over their triangles, in our DFT code (12 atoms): 2,025 s on 16 vCPUs (Intel Xeon).", "PBEsol Fermi sheets at 295 K, for the sum over their triangles, in our DFT code, 2 runs (12 atoms): 98 to 729 s each on 16 vCPUs (AMD EPYC).", "LAK Fermi sheets at 295 K, for the sum over their triangles, in our DFT code (12 atoms): 164 s on 16 vCPUs (AMD EPYC).", "HSE06 Fermi sheets at 295 K, for the sum over their triangles, in our DFT code (12 atoms): 691 s on 16 vCPUs (Intel Xeon).", "r²SCAN with spin–orbit coupling Fermi sheets at 295 K, for the sum over their triangles, in our DFT code, in which at least one calculation stopped for want of memory, 2 runs: 314 to 330 s each on 16 vCPUs (AMD EPYC, Intel Xeon).", "r²SCAN with spin–orbit coupling Fermi sheets at 295 K, for the sum over their triangles, in our DFT code, 2 runs (12 atoms): 169 to 2,146 s each on 32 vCPUs (AMD EPYC, Intel Xeon)."]}